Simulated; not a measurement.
{"formula": "La2RhPt3P4", "space_group": "P-4m2", "property": "magnetic ground state among collinear orders", "method": {"name": "r²SCAN", "program": "dft", "known_error": "On metals with no moment on V to Ni or in an f shell in our tests, it told rightly whether a magnet has a net moment or is an antiferromagnet in 4 of 7, gave moments to 7 of 18 that have no magnetic order, and made weak magnets' moments several times too large. Its competing phases and elements may have used any of our builds. Put on one zero, their energies agreed within 0.13 meV per atom in nine of ten, but about one magnetic run in fifty ended in another state."}, "notes": ["The moments are spins alone, and a site's is that within a sphere whose radius is about 0.4 of its atom's shortest bond.", "The values with spin–orbit coupling rest on a further run, with no atom moved and the spins started along c. All the others leave it out."], "caution": "Some of these results are doubtful; see the notes after them.", "structure": {"cell": {"a": 4.309, "c": 9.577}, "sites": [["La", "2g", 0, 0.5, 0.2523], ["Rh", "1a", 0, 0, 0], ["Pt", "1b", 0.5, 0.5, 0], ["Pt", "2g", 0, 0.5, 0.6137], ["P", "1c", 0.5, 0.5, 0.5], ["P", "1d", 0, 0, 0.5], ["P", "2g", 0, 0.5, 0.8695]], "relaxed_in": "r²SCAN", "starting_structure": "a calculated one from the Alexandria database"}, "values": {"magnetic_order": "antiferromagnetic", "kind_of_order_is_decided_in_this_method": false, "net_moment_μB_per_formula_unit": 0.0, "site_moments_μB": {"Rh": [0.22, -0.22]}, "with_spin_orbit": {"sizes_of_spin_moments_μB": {"Rh": 0.0}}, "without_it_on_the_same_k_points": {"sizes_of_spin_moments_μB": {"Rh": 0.18}}, "list_of_orders": [{"order": "the ground state's order (spins opposed in half of the Rh–Rh pairs at 4.30 Å and none at 9.60 Å)", "energy_meV_per_magnetic_atom": -3.3}, {"order": "spins opposed in half of the Rh–Rh pairs at 4.30 Å and all at 9.60 Å", "energy_meV_per_magnetic_atom": -2.1}, {"order": "no moments", "energy_meV_per_magnetic_atom": 0}]}, "ground_state": {"method": "r²SCAN", "program": "dft", "energy_above_hull_meV_per_atom": 101}, "notes_on_the_results": {"notes": ["By their coarse meshes of k-points, the list's energies can be several meV off.", "The magnetic order is undecided, since the lowest states are too close to rank with confidence. The values are for one of them. Spins are opposed in half of the Rh–Rh pairs at 4.31 Å and in all at 6.09 Å. The spins form alternating (100) layers, 4.3 Å apart. Only some starts reach its moments, and DFT often gives such a metal moments that the real one lacks, so this one's may not be real.", "This is the lowest state found from eight collinear starts. The list's distances and energies, per Rh, are from rougher runs with fewer k-points, on the structure relaxed from parallel spins. With the two compared states relaxed and with the full k-points, this state lies 2.5 meV per Rh below the state without moments.", "The moments vanish in a run with spin–orbit coupling, so the magnetic order that is given may exist only without it."]}}